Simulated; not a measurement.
{"series": "Ions by the loss of X from Si(NCO)X2, in the gas", "what_changes": "the ligand X", "about": "These values are gathered from the members' own records, and the series may have further members that aren't given here. A pair of members is compared in the methods that have both. The methods disagree on it if two put it in opposite orders, each by more than any stated margin, and it's otherwise too close to tell if one is within that margin. Signs are counted likewise. A percentage is null where the mean size is within the margin. Agreement between methods doesn't show that they're right.", "quantities": [{"quantity": "the threshold at 0 K of dissociative attachment, with the electron on what is lost, in eV", "methods_and_checks": ["A threshold is the least energy that an electron has to bring for the parts at rest, with no barrier or resonance calculated, and a negative one means that the step gives out energy. Single points in PySCF, in a triple-zeta basis with diffuse functions (quadruple zeta for CCSD(T)), on ωB97X-D3(BJ) structures, with a shared spin–orbit shift and, unless the value is vertical, zero-point energy. A member may never have been made. Each ion has the lowest form that any start reached. Other isomers weren't searched for, and may lie lower. Thresholds of attachment aren't checked against measurements."], "members": [{"member": "e⁻ + SiH2(NCO) → SiH(NCO) + H⁻ (X = H)", "ωB97M-V": 1.64, "PBE0-D3(BJ)": 2.02, "r²SCAN-D4": 2.08, "B2GP-PLYP-D3(BJ)": 2.03, "CCSD(T)": 1.79}, {"member": "e⁻ + SiMe2(NCO) → SiMe(NCO) + CH3⁻ (X = Me)", "ωB97M-V": 2.25, "PBE0-D3(BJ)": 2.63, "r²SCAN-D4": 2.65, "B2GP-PLYP-D3(BJ)": 2.47, "CCSD(T)": 2.32}, {"member": "e⁻ + SiF2(NCO) → SiF(NCO) + F⁻ (X = F)", "ωB97M-V": 1.12, "PBE0-D3(BJ)": 1.44, "r²SCAN-D4": 1.63, "B2GP-PLYP-D3(BJ)": 1.31, "CCSD(T)": 1.31}, {"member": "e⁻ + SiCl2(NCO) → SiCl(NCO) + Cl⁻ (X = Cl)", "ωB97M-V": -0.84, "PBE0-D3(BJ)": -0.48, "r²SCAN-D4": -0.39, "B2GP-PLYP-D3(BJ)": -0.63, "CCSD(T)": -0.7}], "agreement": {"margin": 0.05, "all methods": {"on_each_member's_sign": {"agree": 4, "disagree": 0}, "on_each_pair's_order": {"agree": 6, "disagree": 0}}, "PBE0-D3(BJ) against ωB97M-V": {"on_each_member's_sign": {"agree": 4, "disagree": 0}, "on_each_pair's_order": {"agree": 6, "disagree": 0}, "mean_difference": 0.36, "mean_absolute_difference_as_percent_of_the_mean_size": 24.6, "mean_absolute_difference_in_changes_between_members_as_percent_of_their_mean_size": 2.0}, "r²SCAN-D4 against ωB97M-V": {"on_each_member's_sign": {"agree": 4, "disagree": 0}, "on_each_pair's_order": {"agree": 6, "disagree": 0}, "mean_difference": 0.45, "mean_absolute_difference_as_percent_of_the_mean_size": 30.8, "mean_absolute_difference_in_changes_between_members_as_percent_of_their_mean_size": 3.5}, "B2GP-PLYP-D3(BJ) against ωB97M-V": {"on_each_member's_sign": {"agree": 4, "disagree": 0}, "on_each_pair's_order": {"agree": 6, "disagree": 0}, "mean_difference": 0.253, "mean_absolute_difference_as_percent_of_the_mean_size": 17.3, "mean_absolute_difference_in_changes_between_members_as_percent_of_their_mean_size": 6.2}, "CCSD(T) against ωB97M-V": {"on_each_member's_sign": {"agree": 4, "disagree": 0}, "on_each_pair's_order": {"agree": 6, "disagree": 0}, "mean_difference": 0.137, "mean_absolute_difference_as_percent_of_the_mean_size": 9.4, "mean_absolute_difference_in_changes_between_members_as_percent_of_their_mean_size": 3.8}}}, {"quantity": "the threshold at 0 K of dissociative ionisation, in eV", "methods_and_checks": ["A threshold is the least energy that an electron has to bring for the parts at rest, with no barrier or resonance calculated, and a negative one means that the step gives out energy. Single points in PySCF, in a triple-zeta basis with diffuse functions (quadruple zeta for CCSD(T)), on ωB97X-D3(BJ) structures, with a shared spin–orbit shift and, unless the value is vertical, zero-point energy. A member may never have been made. Each ion has the lowest form that any start reached. Other isomers weren't searched for, and may lie lower. The check that follows covers only the members that are marked as within it. On 16 measured thresholds of dissociative ionisation (of halomethanes, three hydrides and three carbonyls), ωB97M-V is off by a mean of 0.25 eV (2.1%), which passes the limit of 3% that was set beforehand, as do its trends."], "members": [{"member": "e⁻ + SiH2(NCO) → SiH(NCO)⁺ + H + 2 e⁻ (X = H)", "ωB97M-V": 11.19, "PBE0-D3(BJ)": 11.28, "r²SCAN-D4": 11.33, "B2GP-PLYP-D3(BJ)": 11.22, "CCSD(T)": 11.36}, {"member": "e⁻ + SiMe2(NCO) → SiMe(NCO)⁺ + CH3 + 2 e⁻ (X = Me)", "ωB97M-V": 10.6, "PBE0-D3(BJ)": 10.69, "r²SCAN-D4": 10.55, "B2GP-PLYP-D3(BJ)": 10.62, "CCSD(T)": 10.74}, {"member": "e⁻ + SiF2(NCO) → SiF(NCO)⁺ + F + 2 e⁻ (X = F)", "ωB97M-V": 14.28, "PBE0-D3(BJ)": 14.32, "r²SCAN-D4": 14.44, "B2GP-PLYP-D3(BJ)": 14.36, "CCSD(T)": 14.48}, {"member": "e⁻ + SiCl2(NCO) → SiCl(NCO)⁺ + Cl + 2 e⁻ (X = Cl)", "ωB97M-V": 12.11, "PBE0-D3(BJ)": 12.24, "r²SCAN-D4": 12.25, "B2GP-PLYP-D3(BJ)": 12.13, "CCSD(T)": 12.19}], "agreement": {"margin": 0.05, "all methods": {"on_each_member's_sign": {"agree": 4, "disagree": 0}, "on_each_pair's_order": {"agree": 6, "disagree": 0}}, "PBE0-D3(BJ) against ωB97M-V": {"on_each_member's_sign": {"agree": 4, "disagree": 0}, "on_each_pair's_order": {"agree": 6, "disagree": 0}, "mean_difference": 0.0875, "mean_absolute_difference_as_percent_of_the_mean_size": 0.7, "mean_absolute_difference_in_changes_between_members_as_percent_of_their_mean_size": 2.3}, "r²SCAN-D4 against ωB97M-V": {"on_each_member's_sign": {"agree": 4, "disagree": 0}, "on_each_pair's_order": {"agree": 6, "disagree": 0}, "mean_difference": 0.0975, "mean_absolute_difference_as_percent_of_the_mean_size": 1.0, "mean_absolute_difference_in_changes_between_members_as_percent_of_their_mean_size": 5.3}, "B2GP-PLYP-D3(BJ) against ωB97M-V": {"on_each_member's_sign": {"agree": 4, "disagree": 0}, "on_each_pair's_order": {"agree": 6, "disagree": 0}, "mean_difference": 0.0375, "mean_absolute_difference_as_percent_of_the_mean_size": 0.3, "mean_absolute_difference_in_changes_between_members_as_percent_of_their_mean_size": 1.6}, "CCSD(T) against ωB97M-V": {"on_each_member's_sign": {"agree": 4, "disagree": 0}, "on_each_pair's_order": {"agree": 6, "disagree": 0}, "mean_difference": 0.148, "mean_absolute_difference_as_percent_of_the_mean_size": 1.2, "mean_absolute_difference_in_changes_between_members_as_percent_of_their_mean_size": 3.3}}}, {"quantity": "the threshold at 0 K of dissociative attachment, with the electron on what remains, in eV", "methods_and_checks": ["A threshold is the least energy that an electron has to bring for the parts at rest, with no barrier or resonance calculated, and a negative one means that the step gives out energy. Single points in PySCF, in a triple-zeta basis with diffuse functions (quadruple zeta for CCSD(T)), on ωB97X-D3(BJ) structures, with a shared spin–orbit shift and, unless the value is vertical, zero-point energy. A member may never have been made. Each ion has the lowest form that any start reached. Other isomers weren't searched for, and may lie lower. Thresholds of attachment aren't checked against measurements."], "members": [{"member": "e⁻ + SiH2(NCO) → SiH(NCO)⁻ + H (X = H)", "ωB97M-V": 1.31, "PBE0-D3(BJ)": 1.28, "r²SCAN-D4": 1.36, "B2GP-PLYP-D3(BJ)": 1.36, "CCSD(T)": 1.29}, {"member": "e⁻ + SiMe2(NCO) → SiMe(NCO)⁻ + CH3 (X = Me)", "ωB97M-V": 1.55, "PBE0-D3(BJ)": 1.58, "r²SCAN-D4": 1.48, "B2GP-PLYP-D3(BJ)": 1.56, "CCSD(T)": 1.48}, {"member": "e⁻ + SiF2(NCO) → SiF(NCO)⁻ + F (X = F)", "ωB97M-V": 3.78, "PBE0-D3(BJ)": 3.74, "r²SCAN-D4": 3.96, "B2GP-PLYP-D3(BJ)": 3.89, "CCSD(T)": 3.86}, {"member": "e⁻ + SiCl2(NCO) → SiCl(NCO)⁻ + Cl (X = Cl)", "ωB97M-V": 1.65, "PBE0-D3(BJ)": 1.71, "r²SCAN-D4": 1.81, "B2GP-PLYP-D3(BJ)": 1.68, "CCSD(T)": 1.6}], "agreement": {"margin": 0.05, "all methods": {"on_each_member's_sign": {"agree": 4, "disagree": 0}, "on_each_pair's_order": {"agree": 6, "disagree": 0}}, "PBE0-D3(BJ) against ωB97M-V": {"on_each_member's_sign": {"agree": 4, "disagree": 0}, "on_each_pair's_order": {"agree": 6, "disagree": 0}, "mean_difference": 0.005, "mean_absolute_difference_as_percent_of_the_mean_size": 1.9, "mean_absolute_difference_in_changes_between_members_as_percent_of_their_mean_size": 4.8}, "r²SCAN-D4 against ωB97M-V": {"on_each_member's_sign": {"agree": 4, "disagree": 0}, "on_each_pair's_order": {"agree": 6, "disagree": 0}, "mean_difference": 0.08, "mean_absolute_difference_as_percent_of_the_mean_size": 5.5, "mean_absolute_difference_in_changes_between_members_as_percent_of_their_mean_size": 11.5}, "B2GP-PLYP-D3(BJ) against ωB97M-V": {"on_each_member's_sign": {"agree": 4, "disagree": 0}, "on_each_pair's_order": {"agree": 6, "disagree": 0}, "mean_difference": 0.05, "mean_absolute_difference_as_percent_of_the_mean_size": 2.4, "mean_absolute_difference_in_changes_between_members_as_percent_of_their_mean_size": 4.3}, "CCSD(T) against ωB97M-V": {"on_each_member's_sign": {"agree": 4, "disagree": 0}, "on_each_pair's_order": {"agree": 6, "disagree": 0}, "mean_difference": -0.015, "mean_absolute_difference_as_percent_of_the_mean_size": 2.7, "mean_absolute_difference_in_changes_between_members_as_percent_of_their_mean_size": 6.4}}}]}